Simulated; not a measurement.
{"case": "Mo in place of Ti at the interface of C49-TiSi₂(010) on Si(001)", "method": "The results below are calculated by density functional theory, and not measured. Each follows the name of its functional. The learned potential PET-MAD relaxed 167 starting structures. From its lowest, r²SCAN in our DFT code (PAW, 500 eV, Gaussian smearing of 0.1 eV) relaxed 5 to 0.02 eV/Å on a shifted 3×3 k-mesh, and gave the listed sites' values on 6×6. The slab has a dipole correction. Its two ends are held, at the distance that PET-MAD's relaxation or else the clean cell gave, unless r²SCAN's stress across it was over 0.3 GPa and so reset that. HSE06, also in our DFT code, ran on the whole cell at r²SCAN's structures. Its value is its difference from r²SCAN on 4×4, added to r²SCAN's. Taking that on 3×3 instead moves the energies and shifts that are given by up to 0.01 eV. For 3 of HSE06's sites our DFT code warned that a state with a gap or unpaired electrons might lie lower, which wasn't pursued. Band edges are the bulk crystal's in the same functional, placed in the cell by the potential at its atoms. For the lower density, only each region's lowest site, and any undistorted rival of a distorted one, were relaxed again by r²SCAN in a wider cell, with spin where they had it and values on 3×3. The meshes leave a change of under about 0.03 eV between the densities unresolved. A site has spin only where a moment is given. Nothing has spin–orbit coupling.", "check_against_measurements": "This method failed its check against measurements: r²SCAN missed 14 segregation and partition energies at silicides and germanides by 0.46 eV (root mean square), against 0.28 eV for guessing zero, though nearly all of those rest on one study each and about half weren't at equilibrium. Its shifts at the lowest site missed 22 measured changes in the effective barrier, mostly at unknown densities of dopant, by 0.26 eV, against 0.29 eV for guessing no change, and had the right sign for only 11 of the 15 that were 0.1 eV or more. No measurement tested the segregation energy from the semiconductor's interior, which site is lowest, the barriers themselves, or any value in HSE06 or at the lower density.", "numerical_checks": "In 24 cases at contacts, r²SCAN single points in VASP came within 0.08 eV of our DFT code's for one segregation energy each and any shift, and a finer k-mesh moved those by up to 0.04 eV. A longer search found no lower site for that energy but for a form of Se in Si that only a dense sheet can take. A slab thinner by a fifth moved four dopants' energies at one contact by up to 0.07 eV from the semiconductor's interior and 0.13 eV from the metal's.", "limits": "This is one ordered interface at 0 K, with one dopant atom in each cell. It has no steps, dislocations, vacancies, clusters or second phases, which can dominate a real sample, and nothing tests whether so much of the dopant would dissolve.", "interface": "Calculated figures here are r²SCAN's, unless another method is named. C49-TiSi₂ (space group Cmcm, with a = 3.53, b = 13.52 and c = 3.57 Å before straining) is laid with its (010) face on Si(001), and its [0 0 1] direction along the semiconductor's [1 3 0]. The semiconductor has r²SCAN's own lattice, and the contact is strained to fit it, by −3.4% along that direction and −2.4% across it. That leaves it under a mean compression of 8.3 GPa, which a relaxed film lacks. That stress raises a dopant's energy inside the contact by about 0.26 eV for each 5 Å³ that it adds, and does the opposite for one that shrinks the crystal. This orientation was picked because it fits a small cell, and needn't be the one in which a real film grows. The Si ends in a plane of 4 Si, with 1 bond between those atoms. The next plane has 5 Si, and the one over it 5 Ti. The bonds from the semiconductor to the contact, up to 1.2 times the sum of the covalent radii, are 6 Si–Si of 2.36 to 2.56 Å and 4 Si–Ti of 2.67 to 2.79 Å. The slab has 29 Å of the semiconductor under 17 Å of the contact. The contact's far face is held on the strained crystal's sites, and is bare. Hydrogen closes every bond of the semiconductor's far face. The learned potential PET-MAD searched over where each crystal ends and how the two lie, with single atoms of Ti and Si added or removed, and r²SCAN relaxed 10 of its lowest structures. The lowest of those was taken. Short anneals with that potential then found no lower arrangement of the same atoms, and in r²SCAN another is only 0.10 eV higher. The search may have missed a lower structure, and kept only abrupt ones, so any mixing or further reaction of the two crystals is left out. The structure wasn't compared with a measured one.", "definitions": "The segregation energy is that of the cell with Mo on the lowest site found at the interface, less that with it on the lowest found in one side's interior, both in place of Ti. It is negative where the dopant prefers the interface, which reaches from about 2.9 Å under the boundary to 4.7 Å over it. The boundary is the height at which Si, below, meets C49-TiSi₂. The energies in sites count from that lowest site at the interface. Every cell is neutral and has one dopant, so in an interior too the dopants form a sheet. Its carriers can pass to the other side, 1 to 2 nm away, so that reference isn't a bulk crystal's at a set Fermi level. The shift is the doped cell's barrier for electrons less the clean cell's, from the electrostatic potential at the deep atoms of each side, so that it includes any band bending in the first 1 to 2 nm. The barrier for holes changes by as much the other way. A barrier lies between the Fermi level and a band edge of bulk Si, and is negative where the Fermi level is in that band. Mo was also tried in place of Si or as an interstitial, with DFT only where the potential put that near the lowest. Sites that replace different atoms are compared at the chemical potentials that the crystals Si and TiSi₂ set.", "warnings": ["Some of these results are doubtful; see the notes after them."], "dopant_density_in_1e14_per_cm2": 1.69, "segregation_energy_eV": {"from the interior of C49-TiSi₂": {"r2SCAN": -0.85, "HSE06": -0.88}}, "electron_barrier_shift_eV": {"r2SCAN": -0.01, "HSE06": -0.03}, "lowest_site_at_the_interface": {"relaxed_in": "r2SCAN", "place": "the second atomic layer of C49-TiSi₂", "sort": "in place of Ti", "height_over_the_boundary_A": 1.8, "neighbours": "9 Si at 2.47 to 2.70 Å and 4 Ti at 3.37 to 3.52 Å", "replaces_atom": 106}, "barriers_eV": {"r2SCAN": {"clean": {"for electrons": 0.4, "for holes": 0.38}, "doped": {"for electrons": 0.39, "for holes": 0.39}}, "HSE06": {"clean": {"for electrons": 0.53, "for holes": 0.62}, "doped": {"for electrons": 0.5, "for holes": 0.65}}}, "at_a_lower_density_in_r2SCAN": {"dopant_density_in_1e14_per_cm2": 0.84, "segregation_energy_eV": {"from the interior of C49-TiSi₂": -0.84}, "electron_barrier_shift_eV": -0.01, "neighbours_at_the_interface": "9 Si at 2.46 to 2.70 Å and 4 Ti at 3.35 to 3.51 Å"}, "over_all_sorts_of_site_in_r2SCAN": {"lowest_sort": {"at the interface": "in place of Ti", "inside Si": "as an interstitial", "inside C49-TiSi₂": "in place of Ti"}, "segregation_energy_eV": {"from the interior of Si": -3.56, "from the interior of C49-TiSi₂": -0.85}, "electron_barrier_shift_eV": -0.01}, "sites": [{"relaxed_in": "r2SCAN", "place": "the interior of Si", "sort": "as an interstitial", "height_over_the_boundary_A": -13.1, "neighbours": "10 Si at 2.43 to 2.76 Å", "counts_as_the_interface": false, "energy_eV": {"r2SCAN": 3.56}}, {"relaxed_in": "r2SCAN", "place": "the second atomic layer of C49-TiSi₂", "sort": "in place of Ti", "height_over_the_boundary_A": 1.8, "neighbours": "10 Si at 2.55 to 3.12 Å and 4 Ti at 3.46 to 3.48 Å", "replaces_atom": 121, "counts_as_the_interface": true, "energy_eV": {"r2SCAN": 0.51}, "electron_barrier_shift_eV": {"r2SCAN": 0.07}}, {"relaxed_in": "r2SCAN", "place": "the second atomic layer of C49-TiSi₂", "sort": "in place of Ti", "height_over_the_boundary_A": 1.8, "neighbours": "9 Si at 2.47 to 2.70 Å and 4 Ti at 3.37 to 3.52 Å", "replaces_atom": 106, "counts_as_the_interface": true, "energy_eV": {"r2SCAN": 0.0, "HSE06": 0.0}, "electron_barrier_shift_eV": {"r2SCAN": -0.01, "HSE06": -0.03}}, {"relaxed_in": "r2SCAN", "place": "the second atomic layer of C49-TiSi₂", "sort": "in place of Ti", "height_over_the_boundary_A": 1.8, "neighbours": "8 Si at 2.49 to 2.62 Å and 4 Ti at 3.40 to 3.47 Å", "replaces_atom": 101, "counts_as_the_interface": true, "energy_eV": {"r2SCAN": 0.08, "HSE06": 0.15}, "electron_barrier_shift_eV": {"r2SCAN": 0.05, "HSE06": 0.05}}, {"relaxed_in": "r2SCAN", "place": "the interior of C49-TiSi₂", "sort": "in place of Ti", "height_over_the_boundary_A": 8.6, "neighbours": "10 Si at 2.53 to 2.93 Å and 6 Ti at 3.40 to 3.44 Å", "replaces_atom": 129, "counts_as_the_interface": false, "energy_eV": {"r2SCAN": 0.85, "HSE06": 0.88}}], "change_in_an_electrons_potential_energy": {"about": "In r²SCAN, with the dopant on that lowest site: the median over the other atoms in slices of 4 Å, against the deep atoms of Si.", "height_over_the_boundary_A": [-29, -26, -23, -19, -14, -10, -6, -2, 3, 7, 10, 14, 17], "eV": [0.0, 0.0, 0.0, 0.0, 0.0, 0.0, 0.0, -0.01, -0.03, 0.0, 0.01, 0.01, 0.02]}, "structures": {"about": "Cartesian positions in Å, both relaxed in r²SCAN. The doped one has the lowest site at the interface, and began from PET-MAD's relaxed structure. Atoms count from 1.", "cell": [[7.6993, 0.0, 0.0], [0.0, 7.6993, 0.0], [0.0, 0.0, 61.1547]], "boundary_z": 37.22, "held_atoms": [1, 2, 9, 10, 17, 18, 25, 26, 33, 34, 35, 36, 37, 38, 39, 40, 141, 143, 144, 149, 151, 152, 157, 159, 160, 165, 167, 168, 173, 175, 176], "clean": ["Si 3.557 3.854 7.873", "Si 3.905 5.779 9.159", "Si 5.825 1.930 10.520", "Si 5.788 3.855 11.880", "Si 0.014 0.005 13.240", "Si 0.016 1.930 14.601", "Si 1.941 5.780 15.962", "Si 1.941 0.005 17.323", "Si 3.558 0.004 7.873", "Si 3.905 1.929 9.159", "Si 5.825 5.779 10.520", "Si 5.788 0.005 11.880", "Si 0.014 3.855 13.240", "Si 0.016 5.780 14.601", "Si 1.941 1.930 15.962", "Si 1.941 3.856 17.323", "Si 7.406 3.855 7.877", "Si 0.056 5.780 9.162", "Si 1.976 1.930 10.520", "Si 1.939 3.855 11.880", "Si 3.864 0.005 13.241", "Si 3.866 1.930 14.602", "Si 5.791 5.780 15.963", "Si 5.791 0.006 17.325", "Si 7.405 0.005 7.877", "Si 0.055 1.930 9.162", "Si 1.977 5.780 10.520", "Si 1.939 0.005 11.880", "Si 3.864 3.855 13.241", "Si 3.866 5.780 14.602", "Si 5.791 1.930 15.963", "Si 5.791 3.855 17.325", "H 2.084 3.853 7.670", "H 4.124 3.854 6.500", "H 2.085 0.004 7.669", "H 4.125 0.004 6.500", "H 0.270 3.855 6.503", "H 5.932 3.857 7.678", "H 5.931 0.006 7.679", "H 0.269 0.005 6.503", "Si 3.865 3.856 18.685", "Si 3.865 5.781 20.047", "Si 5.790 1.931 21.404", "Si 5.790 3.855 22.765", "Si 0.012 0.007 24.131", "Si 0.013 1.932 25.493", "Si 1.941 5.781 26.832", "Si 1.935 7.697 28.195", "Si 3.852 3.857 29.578", "Si 3.865 0.006 18.685", "Si 3.864 1.931 20.046", "Si 5.791 5.781 21.406", "Si 5.791 0.008 22.765", "Si 0.011 3.855 24.130", "Si 0.007 5.780 25.491", "Si 1.941 1.932 26.847", "Si 1.947 3.865 28.195", "Si 3.840 0.003 29.572", "Si 0.017 3.856 18.685", "Si 0.017 5.780 20.047", "Si 1.941 1.931 21.411", "Si 1.941 3.857 22.774", "Si 3.871 0.007 24.130", "Si 3.869 1.931 25.493", "Si 5.791 5.781 26.871", "Si 5.788 0.012 28.233", "Si 0.042 3.861 29.572", "Si 0.017 0.006 18.685", "Si 0.018 1.931 20.046", "Si 1.941 5.781 21.410", "Si 1.941 0.006 22.774", "Si 3.869 3.856 24.131", "Si 3.875 5.782 25.491", "Si 5.791 1.931 26.862", "Si 5.794 3.851 28.233", "Si 0.031 0.006 29.578", "Si 3.858 5.783 30.941", "Si 5.791 1.932 32.186", "Si 5.746 3.801 33.576", "Si 7.690 7.697 35.047", "Si 0.005 1.911 36.420", "Si 3.450 6.584 38.231", "Si 3.818 1.926 30.931", "Si 5.791 5.782 32.290", "Si 5.836 0.063 33.577", "Si 7.598 3.819 35.003", "Si 7.041 5.776 36.259", "Si 1.941 1.935 37.767", "Si 0.025 5.780 30.941", "Si 1.941 1.932 32.390", "Si 1.907 3.900 33.739", "Si 3.984 0.047 35.004", "Si 3.878 1.955 36.421", "Si 6.501 0.504 38.177", "Si 0.065 1.937 30.931", "Si 1.941 5.782 32.319", "Si 1.975 7.664 33.739", "Si 3.892 3.867 35.048", "Si 4.540 5.789 36.260", "Si 5.080 3.367 38.178", "Ti 1.166 7.320 38.961", "Ti 6.557 0.385 42.940", "Si 1.170 7.319 43.556", "Si 7.329 6.559 40.881", "Si 0.401 1.165 40.927", "Ti 4.208 1.212 38.957", "Ti 1.941 1.936 42.971", "Si 4.256 1.167 43.559", "Si 2.696 0.401 40.921", "Si 3.481 2.706 40.927", "Ti 2.716 4.250 38.961", "Ti 0.389 5.016 42.934", "Si 2.711 4.252 43.556", "Si 1.185 3.470 40.921", "Si 1.941 5.785 40.912", "Ti 7.373 2.658 38.957", "Ti 5.024 3.486 42.940", "Si 7.325 2.704 43.559", "Si 5.790 1.936 40.916", "Si 6.557 4.242 40.883", "Ti 5.791 5.785 38.748", "Ti 3.493 6.555 42.934", "Si 5.790 5.785 43.573", "Si 4.252 5.012 40.881", "Si 5.024 7.328 40.883", "Si 0.433 4.986 38.231", "Ti 2.710 0.396 45.803", "Si 0.400 1.162 45.160", "Ti 5.790 1.936 45.805", "Si 3.481 2.709 45.160", "Ti 4.252 5.016 45.806", "Si 1.941 5.785 45.165", "Ti 1.171 3.476 45.803", "Si 6.561 4.243 45.169", "Ti 7.329 6.555 45.806", "Si 5.020 7.327 45.169", "Ti 0.401 1.166 49.816", "Si 2.710 0.396 50.507", "Si 1.171 7.326 47.814", "Si 1.941 1.936 47.817", "Ti 4.250 1.166 52.649", "Si 1.941 1.936 52.151", "Si 2.711 0.397 54.654", "Si 3.480 2.706 54.655", "Ti 3.481 2.706 49.816", "Si 5.790 1.936 50.507", "Si 4.251 1.166 47.815", "Si 5.020 3.476 47.819", "Ti 7.330 2.706 52.649", "Si 5.020 3.476 52.151", "Si 5.790 1.936 54.654", "Si 6.560 4.246 54.655", "Ti 1.941 5.786 49.816", "Si 4.250 5.016 50.507", "Si 2.710 4.246 47.814", "Si 3.480 6.557 47.819", "Ti 5.790 5.786 52.649", "Si 3.481 6.556 52.150", "Si 4.250 5.016 54.654", "Si 5.020 7.326 54.655", "Ti 6.560 4.246 49.818", "Si 1.171 3.476 50.507", "Si 7.330 2.706 47.815", "Si 0.401 5.015 47.819", "Ti 2.710 4.246 52.649", "Si 0.401 5.016 52.150", "Si 1.171 3.476 54.654", "Si 1.941 5.786 54.655", "Ti 5.021 7.326 49.818", "Si 7.330 6.556 50.507", "Si 5.790 5.786 47.816", "Si 6.561 0.396 47.819", "Ti 1.171 7.326 52.649", "Si 6.560 0.396 52.151", "Si 7.330 6.556 54.654", "Si 0.401 1.166 54.655"], "doped": ["Si 3.557 3.854 7.885", "Si 3.905 5.779 9.171", "Si 5.825 1.933 10.533", "Si 5.789 3.859 11.893", "Si 0.015 0.013 13.254", "Si 0.019 1.939 14.615", "Si 1.944 5.792 15.977", "Si 1.944 0.018 17.339", "Si 3.558 0.004 7.885", "Si 3.905 1.929 9.171", "Si 5.825 5.783 10.532", "Si 5.789 0.010 11.893", "Si 0.015 3.862 13.254", "Si 0.019 5.788 14.615", "Si 1.944 1.942 15.977", "Si 1.945 3.868 17.338", "Si 7.406 3.855 7.889", "Si 0.056 5.780 9.174", "Si 1.977 1.934 10.532", "Si 1.941 3.859 11.893", "Si 3.865 0.013 13.255", "Si 3.869 1.939 14.616", "Si 5.794 5.792 15.978", "Si 5.794 0.018 17.340", "Si 7.405 0.005 7.889", "Si 0.055 1.930 9.174", "Si 1.977 5.783 10.533", "Si 1.941 0.010 11.893", "Si 3.865 3.863 13.255", "Si 3.869 5.789 14.616", "Si 5.794 1.942 15.978", "Si 5.794 3.868 17.340", "H 2.084 3.853 7.682", "H 4.124 3.854 6.512", "H 2.085 0.004 7.681", "H 4.125 0.004 6.512", "H 0.270 3.855 6.515", "H 5.932 3.857 7.690", "H 5.931 0.006 7.691", "H 0.269 0.005 6.515", "Si 3.869 3.871 18.701", "Si 3.870 5.797 20.063", "Si 5.795 1.951 21.421", "Si 5.795 3.875 22.783", "Si 0.019 0.031 24.149", "Si 0.019 1.956 25.511", "Si 1.948 5.811 26.851", "Si 1.940 7.727 28.217", "Si 3.860 3.890 29.596", "Si 3.869 0.021 18.701", "Si 3.869 1.947 20.063", "Si 5.795 5.800 21.424", "Si 5.797 0.029 22.783", "Si 0.017 3.879 24.148", "Si 0.014 5.805 25.509", "Si 1.946 1.960 26.868", "Si 1.955 3.896 28.215", "Si 3.847 0.035 29.591", "Si 0.021 3.871 18.701", "Si 0.022 5.797 20.064", "Si 1.946 1.951 21.429", "Si 1.947 3.877 22.792", "Si 3.877 0.032 24.149", "Si 3.876 1.955 25.514", "Si 5.798 5.810 26.890", "Si 5.796 0.040 28.255", "Si 0.051 3.895 29.592", "Si 0.021 0.021 18.702", "Si 0.023 1.948 20.063", "Si 1.946 5.800 21.428", "Si 1.947 0.026 22.791", "Si 3.876 3.879 24.151", "Si 3.882 5.807 25.510", "Si 5.799 1.959 26.882", "Si 5.803 3.881 28.252", "Si 0.038 0.037 29.605", "Si 3.863 5.817 30.959", "Si 5.801 1.974 32.208", "Si 5.743 3.840 33.606", "Si 7.705 7.742 35.069", "Si -0.047 1.950 36.440", "Si 3.445 6.636 38.205", "Si 3.829 1.960 30.949", "Si 5.790 5.819 32.315", "Si 5.852 0.106 33.594", "Si 7.602 3.857 35.019", "Si 7.054 5.819 36.277", "Si 1.918 1.943 37.830", "Si 0.031 5.810 30.971", "Si 1.953 1.967 32.409", "Si 1.919 3.927 33.769", "Si 3.997 0.090 35.014", "Si 3.828 1.964 36.472", "Si 6.458 0.488 38.162", "Si 0.074 1.975 30.952", "Si 1.953 5.810 32.346", "Si 1.986 7.700 33.756", "Si 3.897 3.900 35.099", "Si 4.557 5.843 36.260", "Si 5.069 3.376 38.156", "Ti 1.145 7.319 38.954", "Ti 6.547 0.390 42.929", "Si 1.160 7.322 43.555", "Si 7.322 6.559 40.872", "Si 0.391 1.165 40.923", "Mo 4.228 1.228 39.030", "Ti 1.929 1.935 42.955", "Si 4.244 1.170 43.552", "Si 2.687 0.397 40.923", "Si 3.460 2.726 40.945", "Ti 2.722 4.241 38.964", "Ti 0.380 5.020 42.929", "Si 2.700 4.254 43.554", "Si 1.171 3.474 40.918", "Si 1.935 5.785 40.902", "Ti 7.355 2.650 38.962", "Ti 5.013 3.487 42.930", "Si 7.317 2.708 43.560", "Si 5.793 1.947 40.945", "Si 6.545 4.244 40.884", "Ti 5.777 5.780 38.770", "Ti 3.482 6.560 42.925", "Si 5.782 5.787 43.574", "Si 4.246 5.020 40.890", "Si 5.020 7.325 40.895", "Si 0.420 4.971 38.232", "Ti 2.702 0.400 45.798", "Si 0.391 1.165 45.157", "Ti 5.781 1.939 45.801", "Si 3.473 2.711 45.156", "Ti 4.245 5.018 45.803", "Si 1.932 5.790 45.160", "Ti 1.163 3.477 45.797", "Si 6.556 4.247 45.170", "Ti 7.321 6.559 45.800", "Si 5.009 7.331 45.164", "Ti 0.398 1.167 49.813", "Si 2.708 0.397 50.506", "Si 1.166 7.327 47.811", "Si 1.934 1.938 47.816", "Ti 4.250 1.166 52.649", "Si 1.940 1.937 52.149", "Si 2.711 0.397 54.654", "Si 3.480 2.706 54.655", "Ti 3.477 2.707 49.814", "Si 5.787 1.936 50.505", "Si 4.245 1.168 47.813", "Si 5.014 3.478 47.818", "Ti 7.330 2.706 52.649", "Si 5.019 3.477 52.148", "Si 5.790 1.936 54.654", "Si 6.560 4.246 54.655", "Ti 1.936 5.787 49.813", "Si 4.247 5.017 50.505", "Si 2.706 4.247 47.811", "Si 3.476 6.558 47.818", "Ti 5.790 5.786 52.649", "Si 3.480 6.556 52.151", "Si 4.250 5.016 54.654", "Si 5.020 7.326 54.655", "Ti 6.556 4.246 49.815", "Si 1.168 3.477 50.505", "Si 7.324 2.708 47.812", "Si 0.396 5.017 47.818", "Ti 2.710 4.246 52.649", "Si 0.400 5.016 52.150", "Si 1.171 3.476 54.654", "Si 1.941 5.786 54.655", "Ti 5.017 7.327 49.814", "Si 7.328 6.556 50.505", "Si 5.785 5.787 47.814", "Si 6.554 0.397 47.818", "Ti 1.171 7.326 52.649", "Si 6.560 0.397 52.150", "Si 7.330 6.556 54.654", "Si 0.401 1.166 54.655"]}, "notes_on_the_results": {"warnings": ["In r²SCAN the fit leaves C49-TiSi₂ under a mean pressure of 8.3 GPa, which can move a misfitting dopant's energy there by tenths of an eV from a relaxed film's."]}, "run_times": ["r²SCAN relaxation in our DFT code, 10 runs (176 to 352 atoms): 179 to 481 s each on 16 vCPUs (AMD EPYC).", "search of the dopant's sites with the learned potential PET-MAD (176 atoms): 638 s on 16 vCPUs (AMD EPYC).", "r²SCAN single point in our DFT code, 18 runs (2 to 352 atoms): 3 to 617 s each on 16 vCPUs (AMD EPYC, Intel Xeon).", "HSE06 single point in our DFT code, 4 runs (176 atoms): 487 to 773 s each on 60 vCPUs (Intel Xeon).", "HSE06 single point in our DFT code, 4 runs (176 atoms): 321 to 424 s each on 32 vCPUs (AMD EPYC).", "r²SCAN single point in our DFT code, 2 runs (352 atoms): 380 to 407 s each on 32 vCPUs (AMD EPYC).", "r²SCAN band edges of a bulk crystal in our DFT code, 2 runs (2 atoms): 5 s each on 16 vCPUs (AMD EPYC).", "HSE06 band edges of a bulk crystal in our DFT code (2 atoms): 7 s on 16 vCPUs (AMD EPYC)."]}